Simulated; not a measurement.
{"title": "Pt dissolved in Os", "series": ["Guests in Os, on the host's site", "Pt in elemental metals, on the host's site"], "method": "Plane-wave PAW DFT in our DFT code, in a neutral periodic cell of the ideal crystal, of fixed size, at 0 K, with no zero-point energy or spin–orbit coupling. The learned potential PET-OMat-S 1.0 proposed starting structures, and gives none of the values. r²SCAN relaxed them with quicker settings: a 3×3×2 k-mesh, a smearing of 0.2 eV, coarser grids, larger cores for a host's late metals, and plane waves that fade out around 390 eV. r²SCAN's energies are single points at those structures, on a 6×6×5 mesh (interpolated from a coarser one) with that cutoff at 570 eV and a search for lower electronic and magnetic states, and are extrapolated from a smearing of 0.1 eV to none. PBEsol, RPBE and optB86b-vdW gave single points on the coarse mesh, with spin only where r²SCAN has moments and with those structures stretched to each one's own lattice, and take r²SCAN's correction for the mesh.", "definitions": "A solution energy is that of putting one guest atom in the crystal, and is positive where that costs energy. The guest comes from face-centred cubic Pt. A removed host atom joins the host. A relaxation volume is by how much the defect would swell the crystal at a fixed shape (which the bulk modulus also assumes), from the cell's pressure. The strain energy is roughly what that swelling would take off the solution energy, and hasn't been taken off. A route's highest saddle includes the making of any vacancy, and so is its activation energy in equilibrium, along its easiest direction. Routes and sites that aren't listed aren't compared, and may be lower.", "known_errors": "These solution energies haven't been checked against measurements. In metals, solutes' activation energies by vacancies were on average 6% off the measured ones, and their differences 74%. That misses our mark for the differences. In tests, a final mesh 1.6 times as dense moved 9 solution energies by 0.03 eV on average (0.9% of their size, and 0.06 eV at most). Cells of twice the size moved 15 solution energies by 0.05 eV on average (1.4% of their size, and 0.19 eV at most). VASP in our DFT code's place moved 9 solution energies by 0.01 eV on average (0.3% of their size, and 0.03 eV at most).", "host": {"name": "Os", "structure": "hexagonal close-packed", "space_group": "P6_3/mmc (194)", "r²SCAN lattice constants, Å": [2.738, 2.738, 4.318], "r²SCAN bulk modulus, GPa": 427, "supercell": "96 sites, at least 10.95 Å from their images"}, "sites": {"on the Os site": {"solution energy, eV": {"r²SCAN": 0.51, "PBEsol": 0.44, "RPBE": 0.49, "optB86b-vdW": 0.47}, "agreement": "r²SCAN, PBEsol, RPBE and optB86b-vdW put it from 0.44 to 0.51 eV, a spread of 14% of r²SCAN's value.", "in r²SCAN": {"guest's nearest atoms' distances, Å": {"Os": [2.7, 2.7, 2.7, 2.7, 2.7, 2.7, 2.75, 2.75, 2.75, 2.75, 2.75, 2.75]}, "guest's Bader charge, e": -0.47, "guest's Bader volume, Å³": 15.0, "guest's moment, μB": 0.0, "relaxation volume, Å³": 1.0, "those distances in the perfect crystal, Å": {"Os": [2.68, 2.68, 2.68, 2.68, 2.68, 2.68, 2.74, 2.74, 2.74, 2.74, 2.74, 2.74]}, "guest's distance from the site, Å": 0.0, "largest move of a host atom, Å": 0.03, "strain energy of the fixed cell, eV": 0.0, "atoms around the guest (x y z from it, Å)": "Os 1.38 -0.79 -2.18; Os -1.38 -0.79 -2.18; Os 1.38 -0.79 2.18; Os -1.38 -0.79 2.18; Os 0.00 1.59 2.18; Os 0.00 1.59 -2.18; Os 1.38 -2.38 0.00; Os -1.38 -2.38 0.00; Os 2.75 -0.01 0.00; Os -2.75 -0.01 0.00; Os -1.37 2.39 0.00; Os 1.37 2.39 0.00"}}}, "compared": {"each route's highest saddle over the guest on its lowest site, eV": {"by vacancies": {"r²SCAN": 6.09, "PBEsol": 6.36, "RPBE": 5.69, "optB86b-vdW": 6.02}}}, "run_times": ["r²SCAN relaxation of the perfect supercell, in our DFT code (96 atoms): 90 s on 16 vCPUs (AMD EPYC).", "r²SCAN single points at the full cutoff, on the fine mesh with a search for lower electronic states, and on the coarse mesh, in our DFT code (96 atoms): 1,762 s on 16 vCPUs (AMD EPYC).", "single points in PBEsol, RPBE, optB86b-vdW, in our DFT code (96 atoms): 238 s on 8 vCPUs (AMD EPYC).", "relaxations of a reference crystal or molecule in each functional, in our DFT code, 4 runs (1 to 2 atoms): 12 to 20 s each on 8 vCPUs (AMD EPYC).", "a search for single sites' forms with the learned potential PET-OMat-S 1.0, which only proposes structures (96 atoms): 61 s on 4 vCPUs (AMD EPYC).", "r²SCAN relaxations of one site, in our DFT code (96 atoms): 168 s on 8 vCPUs (AMD EPYC 9755).", "r²SCAN single points at the full cutoff, on the fine mesh with a search for lower electronic states, and on the coarse mesh, in our DFT code (96 atoms): 67 s on one H100.", "single points in PBEsol, RPBE, optB86b-vdW, in our DFT code (96 atoms): 14 s on one H100."]}